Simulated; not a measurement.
{"formula": "HfSi2", "space_group": "Cmcm", "property": "lattice thermal conductivity", "of": {"temperature_K": 600}, "method": {"name": "the phonons' Boltzmann equation with three-phonon, four-phonon and isotope scattering but none by electrons, and wave-like tunnelling between branches, on forces from r²SCAN", "program": "The DFT code, phono3py 4.13 and FourPhonon 1.3, with our own scripts for the force constants", "known_error": "In our test on six metals, against the lattice's part in published calculations that have the electrons' scattering, three came within 15% and three were about 2 to 4 times too high, and four carbides and nitrides that we checked for their high values were 4 to 9 times too high."}, "notes": ["The conductivity is a mean over directions, for the perfect lattice as it is at 0 K, whether or not that survives to this temperature.", "The force constants were fitted to the forces in 156 randomly displaced supercells, without the long-range forces of Born charges, which need a gap.", "In r²SCAN the crystal has no gap, or one of under 0.1 eV. Heat that electrons carry, which is most of a good metal's, is left out, and so is their scattering of phonons. In our test, InAs, InSb and black phosphorus, whose calculated gaps are under 0.1 eV, came within 13% of their measured conductivities. Cu, TiC and θ-TaN came within 15% of the lattice's part in published calculations that have that scattering, but W was 4 times as high. Al was about 2 to 3.5 times as high as published even without it. TiN, HfN, TaC and NbC, which were checked for their high values, were 4 to 9 times as high as published lattice parts.", "The strongest bonds set the cubic forces' share, which says little of a loosely held atom.", "The carriers' medians are weighted by the heat that each mode carries, and that of the free path needn't be the product of the other two. These medians follow whichever modes still carry the heat, so more scattering can raise them.", "The carriers' speed along a direction is only its part that way, and the figures that name no direction are of the mean.", "Branches are counted from the lowest at each wavevector.", "The phonons' mesh has 2,890 wavevectors, and a listed mode's share of the heat is that of all its equivalent wavevectors together. The modes nearest Γ also stand for the longer waves that the mesh misses, so their shares, and those of the lowest frequencies, depend on the mesh.", "Tunnelling between branches is in the conductivity, and is left out of the shares of the heat and of the medians. Tunnelling isn't calculated again for any figure in grains, with one isotope or without four-phonon scattering.", "The grains' walls are taken to scatter every phonon.", "The heat capacity and the diffusivity too are the vibrations' alone.", "The supercells' electrons are smeared by 0.2 eV, which weakens any anomaly that comes from the Fermi surface.", "Wavevectors q are in the reciprocal axes of the conventional cell.", "The values leave out spin–orbit coupling."], "values": {"conductivity_W_per_m_K": 9.8, "conductivity_by_axis_W_per_m_K": {"a": 10, "b": 5.8, "c": 13}, "isotopically_pure_conductivity_W_per_m_K": 9.9, "conductivity_in_100_nm_grains_W_per_m_K": 6.6, "lattice_thermal_diffusivity_mm2_per_s": 3.9, "isochoric_heat_capacity_MJ_per_m3_K": 2.47, "heat_carriers": {"median_free_path_nm": 32, "median_speed_km_per_s": 3.1, "median_lifetime_ps": 10, "percent_of_heat_capacity_that_carries_half_the_heat": 1.7}, "heat_carriers_along_the_best_direction": {"median_speed_km_per_s": 2.4, "median_lifetime_ps": 8.0, "percent_of_heat_capacity_that_carries_half_the_heat": 1.8}, "heat_carriers_along_the_worst_direction": {"median_speed_km_per_s": 2.5, "median_lifetime_ps": 19, "percent_of_heat_capacity_that_carries_half_the_heat": 0.3}, "frequency_below_which_heat_is_carried_cm-1": {"50%": 78, "90%": 248}, "percent_of_heat_by_frequency_cm-1": {"0 to 50": 28, "50 to 100": 33, "100 to 150": 20, "150 to 200": 0, "200 to 250": 8, "250 to 300": 6, "over 300": 3}, "percent_of_heat_by_branch": {"1": 28, "2": 17, "3": 27, "4": 4, "5": 5, "6": 2, "7 to 18": 18}, "modes_that_carry_the_most_heat": [{"branch": 3, "at": "q = (1/17, 0, 0)", "equivalent_wavevectors": 2, "frequency_cm-1": 30, "speed_km_per_s": 5.5, "lifetime_ps": 130, "percent_of_heat": 2.5}, {"branch": 3, "at": "q = (0, 0, 1/17)", "equivalent_wavevectors": 2, "frequency_cm-1": 32, "speed_km_per_s": 5.9, "lifetime_ps": 120, "percent_of_heat": 2.5}, {"branch": 3, "at": "q = (0, 1/5, 0)", "equivalent_wavevectors": 2, "frequency_cm-1": 22, "speed_km_per_s": 4.7, "lifetime_ps": 160, "percent_of_heat": 1.8}, {"branch": 3, "at": "q = (0, 1/5, 1/17)", "equivalent_wavevectors": 4, "frequency_cm-1": 41, "speed_km_per_s": 5.7, "lifetime_ps": 47, "percent_of_heat": 1.5}, {"branch": 3, "at": "q = (1/17, 1/5, 0)", "equivalent_wavevectors": 4, "frequency_cm-1": 40, "speed_km_per_s": 5.6, "lifetime_ps": 46, "percent_of_heat": 1.4}, {"branch": 1, "at": "q = (1/17, 0, 1/17)", "equivalent_wavevectors": 4, "frequency_cm-1": 24, "speed_km_per_s": 3.1, "lifetime_ps": 100, "percent_of_heat": 1.1}, {"branch": 3, "at": "q = (1/17, 1/5, 1/17)", "equivalent_wavevectors": 8, "frequency_cm-1": 53, "speed_km_per_s": 5.8, "lifetime_ps": 16, "percent_of_heat": 1.0}, {"branch": 1, "at": "q = (0, 1/5, 1/17)", "equivalent_wavevectors": 4, "frequency_cm-1": 22, "speed_km_per_s": 3.2, "lifetime_ps": 80, "percent_of_heat": 0.8}], "heat_capacity_weighted_anharmonic_linewidth_percent_of_frequency": 2.1, "cubic_forces_at_classical_thermal_displacements_percent_of_harmonic": 20, "four_phonon_percent_of_heat_carrying_phonons_scattering": 8, "tunnelling_percent_of_conductivity": 1}, "structure": {"cell": {"a": 3.655, "b": 14.589, "c": 3.642}, "sites": [["Hf", "4c", 0, 0.1058, 0.25], ["Si", "4c", 0, 0.4469, 0.25], ["Si", "4c", 0, 0.7498, 0.25]], "relaxed_in": "r²SCAN", "starting_structure": "a measured one from the Crystallography Open Database"}, "ground_state": {"method": "r²SCAN", "program": "dft", "energy_above_hull_meV_per_atom": 10, "magnetic_order": "none"}, "notes_on_the_results": {"notes": ["The conductivity would be 15% higher without four-phonon scattering, and 4% lower in the relaxation-time approximation.", "Our own correction for the longest sound waves, which phono3py's mesh samples poorly, gives 8% of the conductivity.", "A separate calculation of its harmonic spectrum, by frozen waves, found no imaginary mode at its own wavevectors."]}, "run_times": {"this_property": ["Drawing of randomly displaced supercells: 1 s on 4 vCPUs (Intel Xeon).", "r²SCAN single point, 158 runs: from 6 s (18 atoms, 63 k-points) to 38 s (30 atoms, 100 k-points) on 16 vCPUs (AMD EPYC), summing to 44 min.", "r²SCAN single point, 2 runs (18 atoms, 45 k-points): 27 to 28 s each on 4 vCPUs (AMD EPYC).", "phono3py and FourPhonon, phonon Boltzmann transport with three-phonon scattering and randomly sampled four-phonon processes, after a fit of force constants to given forces (6 atoms, 2,890 three-phonon q-points): 10 min on 16 vCPUs (AMD EPYC).", "Together these used 14 vCPU-hours."]}}